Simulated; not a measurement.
{"formula": "La3MgBi5", "space_group": "P6_3/mcm", "property": "relaxed structure and formation energy", "method": {"name": "r²SCAN+rVV10", "program": "our DFT code", "known_error": "On compounds with a large volume per atom in our tests, it missed measured formation enthalpies by 0.06 eV per atom and volumes by 1.7% on average. Its competing phases and elements may have used one too. Put on one zero, their energies agreed within 0.13 meV per atom in nine of ten, but about one magnetic run in fifty ended in another state."}, "notes": ["A learned potential took the relaxation's first steps, and DFT finished it. No distortion of lower symmetry was looked for, except any that an order of spins or orbitals brings, so the crystal may be unstable against one.", "The values with spin–orbit coupling rest on a further run, with no atom moved. All the others leave it out. In our tests on six compounds, our DFT code and VASP differed by 0.01 eV per atom on average in the coupling's effect on the formation energy.", "The hull is built from a list of measured and predicted phases of these elements, in the same method. Most of those were relaxed by a learned potential and then loosely by DFT, which in a few left the potential's cell as it was.", "Without spin–orbit coupling, which lowers free atoms of Tl, Pb, Bi and Po, the cohesive energy is too high.", "The states at the Fermi level are averaged over about 0.1 eV.", "A label such as Bi1 counts that element's sites, in the structure's order.", "The formation energy is relative to double hcp La, hcp Mg and rhombohedral Bi.", "Our list of phases has no other structure of this formula, so none was compared."], "values": {"formation_energy_eV_per_atom": -0.897, "energy_above_hull_meV_per_atom": 46, "cohesive_energy_eV_per_atom": 3.92, "band_gap_eV": 0.0, "states_at_fermi_level_per_eV_per_atom": 0.57, "unenhanced_sommerfeld_coefficient_mJ_per_K2_per_mol_of_atoms": 1.34, "density_g_per_cm3": 9.06, "volume_Å3_per_atom": 30.25, "magnetic_order": "none", "formation_energy_with_spin_orbit_eV_per_atom": -0.933, "band_gap_with_spin_orbit_eV": 0.0, "states_at_fermi_level_with_spin_orbit_per_eV_per_atom": 0.5, "dimensions_of_bonding": 3, "is_polar": false, "nearest_neighbours_Å": {"Mg–Bi": 3.07, "Bi–Bi": 3.27, "La–Bi": 3.31}, "neighbours": {"La": "9 Bi at 3.31 to 3.48 Å and 2 La at 4.03 Å", "Mg": "6 Bi at 3.07 Å and 2 Mg at 3.27 Å", "Bi1": "2 Bi at 3.27 Å and 6 La at 3.47 Å", "Bi2": "2 Mg at 3.07 Å and 5 La (2 at 3.31, 2 at 3.46 and 1 at 3.48 Å)"}, "lowest_mixture_of_other_formulas": [{"formula": "La3Mg2Bi6", "space_group": "C2/m", "share_of_atoms": 0.611, "formation_energy_eV_per_atom": -0.827, "structure_is_by_analogy": true}, {"formula": "LaBi", "space_group": "Fm-3m", "share_of_atoms": 0.222, "formation_energy_eV_per_atom": -1.305, "structure_is_from": "the Materials Project"}, {"formula": "LaBi2", "space_group": "C2/m", "share_of_atoms": 0.167, "formation_energy_eV_per_atom": -0.887, "structure_is_from": "our own calculations"}], "energy_above_that_mixture_meV_per_atom": 46}, "structure": {"cell": {"a": 9.807, "c": 6.537}, "sites": [["La", "6g", 0.38, 0, 0.25], ["Mg", "2b", 0, 0, 0], ["Bi", "4d", "1/3", "2/3", 0], ["Bi", "6g", 0.7349, 0, 0.25]], "relaxed_in": "r²SCAN+rVV10", "before_relaxation": {"source": "a calculated one from the Materials Project", "space_group": "P6_3/mcm", "cell": {"a": 9.867, "c": 6.612}, "sites": [["La", "6g", 0.3804, 0, 0.25], ["Mg", "2b", 0, 0, 0], ["Bi", "4d", "1/3", "2/3", 0], ["Bi", "6g", 0.7343, 0, 0.25]]}}, "notes_on_the_results": {"notes": ["The relaxed crystal is itself among the listed phases, one from the Materials Project, and the Materials Project or the COD lists a sample in its space group.", "No lower state came from starting with parallel spins."]}, "run_times": {"relaxation_and_ground_state": ["Our DFT code, r²SCAN+rVV10 single point, 2 runs (18 atoms): 19 s (96 k-points, light settings) and 43 s (36 k-points, spin-polarised) on 4 vCPUs (AMD EPYC).", "Our DFT code, r²SCAN+rVV10 single point, 3 runs (18 atoms): from 11 s (96 k-points, spin-polarised, light settings) to 15 s (200 k-points) on 16 vCPUs (AMD EPYC), summing to 40 s.", "Our DFT code, r²SCAN+rVV10 relaxation, 2 runs (18 atoms): 17 s (96 k-points, 5 steps) and 18 s (200 k-points, 3 steps) on 16 vCPUs (AMD EPYC).", "Our DFT code, r²SCAN+rVV10 single point with band energies (18 atoms, 96 k-points, bands at 68 k-points): 26 s on 16 vCPUs (AMD EPYC).", "Our DFT code, r²SCAN+rVV10 single point with density of states (18 atoms, 45 k-points, 360-point k-mesh for the density of states): 14 s on 16 vCPUs (AMD EPYC).", "Our DFT code, r²SCAN+rVV10+SOC single point with density of states (18 atoms, 45 k-points, 360-point k-mesh for the density of states): 48 s on 16 vCPUs (AMD EPYC).", "Together these used 48 vCPU-minutes."]}}